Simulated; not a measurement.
{"formula": "GaBO3", "space_group": "R-3c", "property": "the gap and the moments in a hybrid functional", "method": {"name": "a hybrid functional, starting from the crystal as relaxed in r²SCAN", "program": "dft", "settings": {"hybrid": "PBE0"}, "run_in": "PBE0", "as_run": ["The DFT code calculated the crystal as relaxed in r²SCAN, with no atom moved, in PBE0, which has 25% exact exchange at every range, with the rest of exchange and correlation from PBE."], "in_general": "Bands and any moments are made self-consistent in the hybrid from the ground state's magnetic order, with atoms held and without spin–orbit coupling. The less a crystal screens, the more exact exchange it needs. In our tests against 125 nonmagnetic solids' measured gaps, HSE06 was mostly nearer where PBE0 gave under 5 eV, which averaged 0.5 too wide. PBE0 was nearer above. Beyond 6.5 eV both fell short. The DFT code gives the levels and the moments, and our own scripts find the band edges among them."}, "notes": ["The DFT code calculated the crystal as relaxed in r²SCAN, with no atom moved, in PBE0, which has 25% exact exchange at every range, with the rest of exchange and correlation from PBE."], "structure": {"cell": {"a": 4.572, "c": 14.198}, "sites": [["Ga", "6b", 0, 0, 0], ["B", "6a", 0, 0, 0.25], ["O", "18e", 0.301, 0, 0.25]], "relaxed_in": "r²SCAN", "starting_structure": "a measured one from the Crystallography Open Database"}, "values": {"band_gap_by_PBE0_in_eV": 7.01}, "notes_on_the_results": {"notes": ["Band gap (PBE0): 7.01 eV, direct, at Γ. r²SCAN's own gap is 5.03 eV, and direct."]}, "run_times": {"this_calculation": ["PBE0 single point with band energies (10 atoms, 4×4×4 k-mesh, bands at 1 k-point): 30 s on 16 vCPUs (Intel Xeon)."]}}